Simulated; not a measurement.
{"formula": "Ti2NbGe2", "space_group": "P4/mbm", "property": "orbital make-up of the electronic states", "method": {"name": "r²SCAN, with Löwdin's projections of the states", "program": "our DFT code", "known_error": "In our tests on 61 crystals, our DFT code and VASP agreed within 0.05 eV on a centre and 1 point on a share nine times in ten, but another choice of orbitals often changes a share by 10 to 60% of itself, and typically moves a centre by 0.1 eV, or by 0.3 for an early metal's d and 0.7 for a metal's p."}, "notes": ["Our DFT code projects the states on free atoms' orbitals, made orthogonal by Löwdin's method, and our own script averages over energy, so counts and shares are approximate.", "A shell's centre is the mean energy of the middle 80% of its filled states, over all its element's atoms, and its marks are the means around their 10% and 90% points. Its count includes its share of the bonds, so a formally empty shell has one too.", "Energies are from the Fermi level, and states are counted down to −17 eV. A shell may have gaps between its marks, so its centre is a mean and needn't be a level. Weight in a distant band can pull a mark far out, and the centre too.", "Densities of states are of both spins, and are converged to about 5%, except beside narrow peaks and in dips. Those at the Fermi level are averaged over about 0.1 eV, so beside a steep edge they take in its tail.", "The rest of the states lies in shells that aren't named, such as most elements' outer s, or in no orbital, as between the atoms. Most metals' empty p shells aren't projected on, so their neighbours' counts and shares take in part of that weight."], "values": {"filled_shells": {"Ti 3d": {"electrons_per_atom": 3.0, "centre_eV": -1.74, "lower_mark_eV": -5.0, "upper_mark_eV": -0.3}, "Nb 4d": {"electrons_per_atom": 4.4, "centre_eV": -1.78, "lower_mark_eV": -5.1, "upper_mark_eV": -0.5}, "Ge 4s": {"electrons_per_atom": 1.3, "centre_eV": -9.39, "lower_mark_eV": -11.2, "upper_mark_eV": -5.9}, "Ge 4p": {"electrons_per_atom": 3.0, "centre_eV": -3.42, "lower_mark_eV": -6.4, "upper_mark_eV": -1.5}}, "states_at_the_fermi_level_per_eV_per_atom": 0.47, "mean_states_per_eV_per_atom_in_ranges_from_the_fermi_level": {"−1.5 to 0 eV": 0.85, "−0.3 to 0 eV": 0.58, "0 to 0.3 eV": 0.39, "0 to 1.5 eV": 0.6}, "shares_at_the_fermi_level_percent": {"Ti 3d": 59, "Nb 4d": 26, "Ge 4p": 9, "the rest": 7}, "states_at_the_fermi_level_per_eV_per_atom_of_its_element": {"Ti 3d": 0.69, "Nb 4d": 0.6, "Ge 4s": 0.005, "Ge 4p": 0.1}}, "structure": {"cell": {"a": 6.821, "c": 3.471}, "sites": [["Ti", "4g", 0.1709, 0.6709, 0], ["Nb", "2b", 0, 0, 0.5], ["Ge", "4h", 0.3694, 0.8694, 0.5]], "relaxed_in": "r²SCAN", "starting_structure": "a calculated one from the Open Quantum Materials Database"}, "ground_state": {"method": "r²SCAN", "program": "our DFT code", "energy_above_hull_meV_per_atom": 19, "magnetic_order": "none"}, "notes_on_the_results": {"notes": ["Within 1.5 eV of the Fermi level the density of states, per eV and atom and averaged over about 0.1 eV, is highest (1.23) at −1.20 eV. It stays above half of that from −1.78 to −0.23 eV, which reaches beyond those 1.5 eV. Within 1.5 eV of the Fermi level it is lowest (0.31) at +0.50 eV."]}, "run_times": {"this_property": ["Our DFT code, r²SCAN single point with density of states (10 atoms, 250 k-points, 1,900-point k-mesh for the density of states): 17 s on 16 vCPUs (AMD EPYC)."]}}